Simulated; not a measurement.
{"material": "amorphous Al₀.₈Hf₀.₂O₁.₆ on monolayer WS₂", "family": "amorphous insulators on monolayer channels", "design": {"channel": "WS2", "host": "Al", "guest": "Hf", "share": 0.2, "nitrogen": 0}, "what": "one periodic stack of amorphous Al₀.₈Hf₀.₂O₁.₆ and monolayer WS₂, with two interfaces", "formula": "Al40Hf10W12H8O84S24", "method": "A stack is periodic, with one perfect trigonal prismatic sheet of 12 formula units between the two faces of a film of the insulator. The film was melted and quenched alone by the learned potential PET-MAD, with every mass set to 25 u, and four hydrogens on each face, which extra anions balance (two H₂O in an oxide). Restraints kept it within 21 Å, the anions apart, and each hydrogen on an anion near its face. That potential, with D3's dispersion, laid the sheet on the film and set the stack's height. Then r²SCAN+rVV10 relaxed its atoms for up to about eight steps at Γ, and r²SCAN at one other k-point lined up the sheet and the film's middle by the potentials at their atoms. The insulator's edges are medians over 6 cells of the glass alone, which PET-MAD quenched and r²SCAN relaxed. They are from PBE0 with 1/ε∞ of exact exchange, in one snapshot of PET-MAD's zero-point and 300 K vibrations. The sheet is cut from the 2H crystal, as r²SCAN+rVV10 relaxes that. Its edges are the free sheet's in HSE06, each moved as spin–orbit coupling moves r²SCAN's. The code is our DFT code, but for the crystal, the spin–orbit shifts and the glass's ε∞, which are VASP's.", "check_against_measurements": {"summary": "This method failed its check, against 20 barriers for holes by photoemission on MoS₂ and WS₂ of one or more layers. A change of insulator was 1.31 eV off (root mean square), where 0.5 was allowed and predicting no change gives 1.28. The values were 1.0 eV off, and the worst, one each of TiO₂ and ZnO, 2.5 eV. Three changes of channel on silica were 0.95 eV off, against 0.57. Six conduction edges by internal photoemission were from 0.4 eV too low to 1.4 eV too high. These figures are from before hydrogen was tethered to the anions in the melt. The channel's gap, which the barrier for electrons subtracts, is unchecked, as are the density, the permittivity and the bonds.", "properties": {}}, "caveats": ["The barriers rest on the dipoles of the film's faces, which the potential and the assumed amount of hydrogen set, and the standard errors leave that out. The potential feels no long-range field, and nothing keeps a film unpolarised. So a stack's barriers are for the film's middle, between faces whose own can differ by 2 eV. An insulator that is grown on a sheet may meet it quite differently, and its screening of the sheet's gap isn't included.", "A stack has a gap if r²SCAN gives it over 0.3 eV at its one k-point. The others are averaged in, and the mean is unsound if they are the majority.", "By our own rule, a cell is partly crystallised if its cations' strongest Bragg peak is over half a perfect crystal's. Glassy ones have 0.15 to 0.4 of it, and some lie between.", "The hybrid's gaps of these glasses can miss those of real films by about 2 eV either way. Silica's is 9.9 eV against a measured 8.9 (Afanas'ev and Stesmans, 2000).", "The quick quench leaves defects in some films, such as molecules of water, or silicon with under four anions."], "against_photoemission": "This very pair wasn't compared. In the check's Al₂O₃ on monolayer WS₂, the barrier for holes is 0.32 eV above one group's measured value. This design may miss by another amount.", "this_stack": {"electron_barrier_ev": 2.079, "hole_barrier_ev": 2.908, "r2scan_gap_at_one_k_point_ev": 2.465}, "mean_of_all_stacks": {"electron_barrier_ev": 1.955, "hole_barrier_ev": 3.032, "percent_with_a_gap": 100.0}, "partly_crystallised": false, "strongest_bragg_peak_of_the_cations": 0.183, "closest_pair_across_without_hydrogen": {"atoms": "S–O", "angstrom": 3.06}, "hydrogens_on_no_anion": 0, "oxygens_with_two_or_more_hydrogens": 1, "quench_ps": 14.4, "structure_from_learned_potential": {"lattice_angstrom": [[10.97, 0.0, 0.0], [-5.485, 9.5, 0.0], [0.0, 0.0, 24.705]], "sites_fractional": [["W", 0.1593, 0.67, 0.049], ["S", 0.8257, 0.3348, 0.9857], ["S", 0.8253, 0.3366, 0.1121], ["W", 0.327, 0.0029, 0.0482], ["S", 0.9933, 0.669, 0.985], ["S", 0.9926, 0.67, 0.1119], ["W", 0.1595, 0.1714, 0.0483], ["S", 0.8256, 0.837, 0.9855], ["S", 0.8268, 0.8364, 0.112], ["W", 0.3269, 0.5027, 0.0492], ["S", 0.9923, 0.1698, 0.9859], ["S", 0.9933, 0.1697, 0.1125], ["W", 0.4924, 0.8356, 0.0496], ["S", 0.1595, 0.5023, 0.9868], ["S", 0.1597, 0.5034, 0.1122], ["W", 0.4924, 0.3365, 0.0486], ["S", 0.1596, 0.0037, 0.9853], ["S", 0.1594, 0.0035, 0.1097], ["W", 0.6596, 0.6694, 0.0488], ["S", 0.3267, 0.3371, 0.9851], ["S", 0.3261, 0.3359, 0.112], ["W", 0.8267, 0.0033, 0.0493], ["S", 0.493, 0.6698, 0.9859], ["S", 0.4934, 0.6692, 0.1125], ["W", 0.6587, 0.1696, 0.0491], ["S", 0.3272, 0.8356, 0.9858], ["S", 0.3256, 0.8372, 0.1122], ["W", 0.8265, 0.5032, 0.0485], ["S", 0.493, 0.1702, 0.9856], ["S", 0.4918, 0.1701, 0.1119], ["W", 0.9919, 0.8349, 0.0481], ["S", 0.6592, 0.5026, 0.9853], ["S", 0.6595, 0.5027, 0.1118], ["W", 0.9923, 0.3355, 0.0494], ["S", 0.6588, 0.0026, 0.9868], ["S", 0.6596, 0.0037, 0.1126], ["O", 0.3528, 0.0831, 0.6728], ["O", 0.3577, 0.5825, 0.2802], ["Al", 0.2557, 0.5448, 0.8077], ["Al", 0.4244, 0.4828, 0.6099], ["O", 0.6039, 0.1376, 0.8756], ["O", 0.8352, 0.8653, 0.5022], ["O", 0.3054, 0.7176, 0.4772], ["O", 0.5796, 0.5021, 0.581], ["O", 0.069, 0.1785, 0.5946], ["Al", 0.5069, 0.6237, 0.3296], ["O", 0.6426, 0.7623, 0.7362], ["O", 0.4091, 0.6205, 0.394], ["O", 0.5661, 0.2846, 0.3166], ["O", 0.1051, 0.4818, 0.7649], ["Al", 0.3306, 0.9851, 0.6094], ["O", 0.2778, 0.9387, 0.8722], ["O", 0.166, 0.5471, 0.6609], ["Al", 0.0752, 0.2869, 0.5383], ["O", 0.0127, 0.2381, 0.7178], ["O", 0.921, 0.2903, 0.6353], ["O", 0.5484, 0.8132, 0.3141], ["O", 0.9229, 0.7273, 0.7091], ["O", 0.4011, 0.2386, 0.8564], ["O", 0.2768, 0.7534, 0.3466], ["O", 0.8742, 0.521, 0.8057], ["Al", 0.7823, 0.993, 0.4868], ["O", 0.4029, 0.0005, 0.5378], ["O", 0.6728, 0.0959, 0.3561], ["O", 0.4128, 0.1015, 0.4199], ["Al", 0.0585, 0.1708, 0.4223], ["O", 0.6243, 0.4007, 0.4372], ["Al", 0.5577, 0.6925, 0.4373], ["Al", 0.1913, 0.1467, 0.634], ["O", 0.0774, 0.4627, 0.3062], ["O", 0.1543, 0.2365, 0.4859], ["O", 0.0522, 0.6979, 0.5173], ["O", 0.4556, 0.9113, 0.6234], ["Hf", 0.2051, 0.3836, 0.3089], ["Hf", 0.712, 0.9406, 0.3649], ["O", 0.0784, 0.3083, 0.381], ["O", 0.1474, 0.943, 0.7703], ["Al", 0.8783, 0.52, 0.5423], ["O", 0.6256, 0.9557, 0.8036], ["Al", 0.3128, 0.9766, 0.2558], ["O", 0.7219, 0.0144, 0.6991], ["Al", 0.3333, 0.3059, 0.8096], ["Al", 0.3097, 0.0486, 0.743], ["Al", 0.4483, 0.1122, 0.8505], ["O", 0.6364, 0.2673, 0.6571], ["O", 0.1125, 0.1965, 0.2745], ["O", 0.1574, 0.0053, 0.476], ["Al", 0.807, 0.5014, 0.4301], ["O", 0.1783, 0.8244, 0.6437], ["Hf", 0.0676, 0.0122, 0.3021], ["O", 0.8285, 0.3931, 0.3787], ["Al", 0.0008, 0.4177, 0.3695], ["Hf", 0.5019, 0.3063, 0.6863], ["Al", 0.5342, 0.4168, 0.2915], ["Hf", 0.7258, 0.726, 0.5638], ["O", 0.7711, 0.8979, 0.6224], ["O", 0.2729, 0.4354, 0.573], ["O", 0.9195, 0.5523, 0.6126], ["Al", 0.5317, 0.5817, 0.7361], ["Al", 0.1879, 0.5257, 0.5916], ["O", 0.3944, 0.495, 0.7868], ["Hf", 0.9822, 0.8016, 0.4751], ["Al", 0.9889, 0.7259, 0.6392], ["O", 0.9834, 0.7722, 0.3129], ["O", 0.281, 0.7031, 0.5828], ["O", 0.5398, 0.738, 0.5792], ["Al", 0.4707, 0.135, 0.4887], ["Al", 0.7332, 0.9322, 0.7592], ["O", 0.5519, 0.5973, 0.4914], ["O", 0.0529, 0.0299, 0.6776], ["Hf", 0.5784, 0.8274, 0.6578], ["Al", 0.1366, 0.7903, 0.343], ["O", 0.6596, 0.597, 0.3025], ["Al", 0.2915, 0.6779, 0.4073], ["O", 0.6121, 0.8739, 0.448], ["O", 0.6646, 0.0093, 0.5378], ["O", 0.6424, 0.1803, 0.4692], ["O", 0.7754, 0.5891, 0.5133], ["O", 0.3445, 0.7241, 0.821], ["Al", 0.2326, 0.0168, 0.4069], ["O", 0.8788, 0.2407, 0.8133], ["Al", 0.8298, 0.5484, 0.7414], ["O", 0.1611, 0.2636, 0.8177], ["Al", 0.7264, 0.1022, 0.8493], ["Hf", 0.9072, 0.1011, 0.6535], ["O", 0.483, 0.3765, 0.225], ["Hf", 0.4536, 0.8409, 0.5378], ["O", 0.7611, 0.335, 0.563], ["Al", 0.0016, 0.1848, 0.7868], ["O", 0.3166, 0.8269, 0.2428], ["O", 0.4273, 0.2641, 0.5107], ["Al", 0.373, 0.7487, 0.2878], ["O", 0.8765, 0.0448, 0.4223], ["O", 0.1344, 0.093, 0.3795], ["Hf", 0.6221, 0.2273, 0.3869], ["Al", 0.2807, 0.7425, 0.6563], ["O", 0.235, 0.0698, 0.5814], ["O", 0.8603, 0.9152, 0.3213], ["Al", 0.102, 0.582, 0.485], ["O", 0.4043, 0.421, 0.3329], ["Al", 0.2396, 0.1526, 0.5189], ["O", 0.8289, 0.0457, 0.8826], ["O", 0.9116, 0.9904, 0.7711], ["O", 0.4825, 0.115, 0.2438], ["O", 0.9009, 0.183, 0.5104], ["O", 0.2438, 0.9771, 0.3235], ["Al", 0.5775, 0.4534, 0.5036], ["Al", 0.8107, 0.3677, 0.6355], ["Al", 0.0274, 0.4075, 0.7001], ["O", 0.6361, 0.4936, 0.7287], ["O", 0.4752, 0.5938, 0.6687], ["O", 0.9131, 0.7816, 0.592], ["Al", 0.7513, 0.1983, 0.5246], ["O", 0.4019, 0.7937, 0.7128], ["O", 0.9059, 0.4679, 0.4768], ["O", 0.0748, 0.4532, 0.5366], ["O", 0.1306, 0.8304, 0.4115], ["Al", 0.8114, 0.7226, 0.3422], ["Al", 0.0017, 0.9109, 0.734], ["O", 0.4247, 0.0205, 0.784], ["O", 0.1127, 0.553, 0.4148], ["O", 0.8807, 0.4412, 0.7044], ["O", 0.3746, 0.2334, 0.752], ["Al", 0.4437, 0.8665, 0.78], ["O", 0.8644, 0.6757, 0.4095], ["O", 0.6696, 0.7285, 0.3817], ["O", 0.3492, 0.314, 0.6442], ["O", 0.1676, 0.9915, 0.2309], ["Al", 0.9659, 0.4328, 0.8141], ["O", 0.1135, 0.4874, 0.8611], ["H", 0.541, 0.2119, 0.2838], ["H", 0.5445, 0.0896, 0.2262], ["H", 0.497, 0.453, 0.2022], ["H", 0.1588, 0.0146, 0.1936], ["H", 0.7882, 0.9555, 0.8998], ["H", 0.2867, 0.8544, 0.8676], ["H", 0.2081, 0.9275, 0.8444], ["H", 0.1213, 0.4897, 0.9001]]}, "structure_after_r2scan": {"lattice_angstrom": [[10.97, 0.0, 0.0], [-5.485, 9.5, 0.0], [0.0, 0.0, 24.705]], "sites_fractional": [["W", 0.1815, 0.7356, 0.0503], ["S", 0.8477, 0.4008, 0.9861], ["S", 0.8479, 0.4014, 0.1133], ["W", 0.3494, 0.069, 0.0493], ["S", 0.0153, 0.7345, 0.9861], ["S", 0.0143, 0.7348, 0.1136], ["W", 0.1811, 0.2361, 0.0489], ["S", 0.8478, 0.9013, 0.9865], ["S", 0.8488, 0.9009, 0.1136], ["W", 0.3487, 0.5686, 0.0498], ["S", 0.0135, 0.2345, 0.9857], ["S", 0.0158, 0.2355, 0.1135], ["W", 0.5153, 0.9013, 0.051], ["S", 0.1813, 0.5689, 0.987], ["S", 0.1815, 0.5681, 0.1135], ["W", 0.5147, 0.4012, 0.0493], ["S", 0.1816, 0.0684, 0.9857], ["S", 0.182, 0.0701, 0.1116], ["W", 0.6814, 0.7344, 0.0501], ["S", 0.3483, 0.4025, 0.9855], ["S", 0.3479, 0.4016, 0.1126], ["W", 0.849, 0.0684, 0.0503], ["S", 0.5154, 0.7359, 0.9866], ["S", 0.5147, 0.7337, 0.1141], ["W", 0.681, 0.2345, 0.0499], ["S", 0.3503, 0.9011, 0.9871], ["S", 0.348, 0.903, 0.1138], ["W", 0.8483, 0.5681, 0.0497], ["S", 0.5157, 0.235, 0.9858], ["S", 0.5146, 0.2353, 0.1132], ["W", 0.0147, 0.9008, 0.0495], ["S", 0.6818, 0.5685, 0.9861], ["S", 0.6811, 0.5672, 0.1132], ["W", 0.0144, 0.4008, 0.0499], ["S", 0.6817, 0.0669, 0.9875], ["S", 0.6822, 0.0689, 0.1141], ["O", 0.3495, 0.0672, 0.6729], ["O", 0.3525, 0.5604, 0.281], ["Al", 0.25, 0.533, 0.8067], ["Al", 0.4213, 0.4666, 0.6099], ["O", 0.5953, 0.123, 0.8747], ["O", 0.82, 0.8417, 0.5009], ["O", 0.2984, 0.6963, 0.4772], ["O", 0.5783, 0.4865, 0.5829], ["O", 0.064, 0.1624, 0.5946], ["Al", 0.4997, 0.6025, 0.3317], ["O", 0.632, 0.7453, 0.7368], ["O", 0.4041, 0.6014, 0.3953], ["O", 0.5572, 0.2623, 0.3168], ["O", 0.1025, 0.4734, 0.763], ["Al", 0.3296, 0.9707, 0.6094], ["O", 0.2665, 0.9262, 0.8712], ["O", 0.1582, 0.5276, 0.6595], ["Al", 0.0689, 0.2673, 0.5375], ["O", 0.0036, 0.2199, 0.72], ["O", 0.9146, 0.2727, 0.6365], ["O", 0.5415, 0.7914, 0.3149], ["O", 0.916, 0.7155, 0.7034], ["O", 0.3934, 0.2252, 0.8552], ["O", 0.2705, 0.7323, 0.3463], ["O", 0.8753, 0.5233, 0.8031], ["Al", 0.7735, 0.9737, 0.4869], ["O", 0.3978, 0.9827, 0.5371], ["O", 0.6663, 0.0757, 0.3569], ["O", 0.4066, 0.0846, 0.4203], ["Al", 0.0504, 0.1493, 0.4225], ["O", 0.6202, 0.3819, 0.4377], ["Al", 0.5513, 0.6744, 0.4393], ["Al", 0.1882, 0.1323, 0.6337], ["O", 0.071, 0.4393, 0.3053], ["O", 0.1494, 0.218, 0.4853], ["O", 0.0473, 0.6721, 0.5182], ["O", 0.4531, 0.897, 0.6225], ["Hf", 0.1987, 0.3607, 0.3093], ["Hf", 0.7059, 0.9201, 0.3649], ["O", 0.0702, 0.2862, 0.381], ["O", 0.1392, 0.9248, 0.769], ["Al", 0.8742, 0.4999, 0.5421], ["O", 0.6199, 0.9455, 0.8015], ["Al", 0.3048, 0.9535, 0.2553], ["O", 0.7149, 0.9967, 0.6974], ["Al", 0.3227, 0.2904, 0.8088], ["Al", 0.302, 0.0335, 0.7425], ["Al", 0.4396, 0.0984, 0.8499], ["O", 0.6304, 0.2508, 0.6569], ["O", 0.1086, 0.1737, 0.2751], ["O", 0.1507, 0.9861, 0.4782], ["Al", 0.8029, 0.4838, 0.4305], ["O", 0.1747, 0.8083, 0.6413], ["Hf", 0.0618, 0.989, 0.3027], ["O", 0.8229, 0.376, 0.3778], ["Al", 0.9939, 0.3968, 0.3686], ["Hf", 0.497, 0.2906, 0.6862], ["Al", 0.5234, 0.3947, 0.2938], ["Hf", 0.7219, 0.7086, 0.5643], ["O", 0.7702, 0.8712, 0.6254], ["O", 0.2719, 0.4184, 0.5717], ["O", 0.9075, 0.5381, 0.6125], ["Al", 0.523, 0.5655, 0.7354], ["Al", 0.187, 0.5081, 0.5908], ["O", 0.3854, 0.4795, 0.7861], ["Hf", 0.9767, 0.783, 0.4812], ["Al", 0.987, 0.7171, 0.6337], ["O", 0.9766, 0.7511, 0.3152], ["O", 0.2825, 0.6855, 0.5832], ["O", 0.5406, 0.7257, 0.5779], ["Al", 0.4675, 0.1186, 0.4887], ["Al", 0.7252, 0.9154, 0.7582], ["O", 0.5474, 0.578, 0.4929], ["O", 0.0511, 0.0162, 0.6771], ["Hf", 0.5727, 0.8119, 0.6566], ["Al", 0.1304, 0.7698, 0.3453], ["O", 0.6515, 0.5745, 0.3058], ["Al", 0.2858, 0.6583, 0.4072], ["O", 0.5993, 0.8541, 0.4507], ["O", 0.6624, 0.9936, 0.5394], ["O", 0.6381, 0.1609, 0.4694], ["O", 0.7703, 0.5685, 0.5139], ["O", 0.3394, 0.7121, 0.821], ["Al", 0.2251, 0.9958, 0.4091], ["O", 0.8679, 0.2398, 0.8087], ["Al", 0.8255, 0.539, 0.7381], ["O", 0.1512, 0.2486, 0.8181], ["Al", 0.7209, 0.0972, 0.845], ["Hf", 0.9038, 0.0849, 0.6554], ["O", 0.4603, 0.3504, 0.2287], ["Hf", 0.4504, 0.8244, 0.5364], ["O", 0.7582, 0.317, 0.5634], ["Al", 0.9869, 0.1665, 0.7911], ["O", 0.3123, 0.8057, 0.2421], ["O", 0.4243, 0.2478, 0.5112], ["Al", 0.3668, 0.7264, 0.2874], ["O", 0.8679, 0.0239, 0.4225], ["O", 0.1261, 0.0696, 0.3805], ["Hf", 0.6172, 0.2089, 0.387], ["Al", 0.2732, 0.7232, 0.6559], ["O", 0.2352, 0.0572, 0.5817], ["O", 0.8538, 0.8949, 0.322], ["Al", 0.0958, 0.5597, 0.4841], ["O", 0.396, 0.3995, 0.3365], ["Al", 0.2361, 0.1371, 0.5193], ["O", 0.8479, 0.0558, 0.869], ["O", 0.9033, 0.9725, 0.7688], ["O", 0.4742, 0.0947, 0.2433], ["O", 0.8963, 0.1647, 0.5091], ["O", 0.2368, 0.9546, 0.3235], ["Al", 0.5741, 0.4351, 0.5038], ["Al", 0.805, 0.352, 0.636], ["Al", 0.0206, 0.389, 0.7], ["O", 0.6307, 0.4804, 0.7276], ["O", 0.4684, 0.5792, 0.6678], ["O", 0.9284, 0.7786, 0.5804], ["Al", 0.7478, 0.1808, 0.5249], ["O", 0.3947, 0.7779, 0.7123], ["O", 0.8992, 0.4449, 0.4764], ["O", 0.0709, 0.434, 0.5367], ["O", 0.1271, 0.8105, 0.4138], ["Al", 0.8053, 0.7029, 0.345], ["Al", 0.9948, 0.8951, 0.7324], ["O", 0.4175, 0.0068, 0.7837], ["O", 0.1069, 0.5323, 0.4138], ["O", 0.8753, 0.4262, 0.7043], ["O", 0.3647, 0.218, 0.7511], ["Al", 0.4375, 0.8533, 0.7791], ["O", 0.86, 0.6596, 0.4122], ["O", 0.6647, 0.7119, 0.3842], ["O", 0.3445, 0.2988, 0.6444], ["O", 0.1595, 0.968, 0.2301], ["Al", 0.9625, 0.4304, 0.811], ["O", 0.1065, 0.4758, 0.8598], ["H", 0.5311, 0.1902, 0.2836], ["H", 0.5386, 0.0683, 0.2283], ["H", 0.4519, 0.4185, 0.2071], ["H", 0.1665, 0.0214, 0.1977], ["H", 0.8262, 0.9701, 0.8873], ["H", 0.2752, 0.8421, 0.8661], ["H", 0.1974, 0.9159, 0.8433], ["H", 0.1229, 0.5138, 0.896]]}, "definitions": "The barrier for holes is the channel's valence edge less the insulator's, and that for electrons is the insulator's conduction edge less the channel's. By our own rule, the glass's valence edge passes over one filled level for every 20 anions, which in oxides usually puts it 0.2 to 0.7 eV under the highest, and with nitrogen can put it further. Its conduction edge passes over up to as many empty levels that are spread over fewer than ten atoms.", "run_times": ["r²SCAN and HSE06 on the channel in our DFT code, 2 runs (3 to 12 atoms): 22 to 28 s each on 16 vCPUs (AMD EPYC, Intel Xeon).", "melt, quench and vibrations of the glass with PET-MAD, 6 runs (117 atoms): 940 to 1,363 s each on 4 vCPUs (Intel Xeon).", "r²SCAN relaxation of the glass in our DFT code, 6 runs (117 atoms): 84 to 136 s each on 16 vCPUs (AMD EPYC).", "levels of the glass in our DFT code, once with HSE06 and twice with dielectric-dependent PBE0, 6 runs (117 atoms): 218 to 411 s each on 16 vCPUs (AMD EPYC).", "melt and quench of the film with PET-MAD, 16 runs (142 atoms): 1,001 to 2,588 s each on 4 vCPUs (AMD EPYC, Intel Xeon).", "relaxation of the sheet on the film with PET-MAD and D3, 16 runs (178 atoms): 310 to 1,304 s each on 4 vCPUs (AMD EPYC, Intel Xeon).", "r²SCAN+rVV10 relaxation of the stack in our DFT code, 16 runs (178 atoms): 63 to 173 s each on 16 vCPUs (AMD EPYC, Intel Xeon)."]}